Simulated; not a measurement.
{"film": "amorphous InGaZnO₄ of low density (5.53 g/cm³)", "defect": "an oxygen vacancy", "series": "Oxygen vacancies in amorphous InGaZnO₄ of low density (5.53 g/cm³), from site to site", "method": "Plane-wave PAW DFT in our DFT code, at the one k-point (¼, ¼, ¼) and at the film's own fixed lattice. r²SCAN found the structures, with the middle of a smooth cutoff at 330 eV in the searches and then at 540 eV. HSE06, DD-PBE0 and HISS are single points at those structures, at 510 eV. DD-PBE0 has 1/ε∞ = 0.292 of exact exchange, by the film's calculated ε∞, and HISS is a double range-separated hybrid. An even number of electrons was relaxed without spin, and then tested for a lower magnetic state in r²SCAN, but in the hybrids only at saddles with a narrow gap. \"HSE06, relaxed\" is no single point, but has each structure converged again in HSE06. At each charge DFT relaxed starting structures about the site, and for a full shell that stayed there a learned potential proposed more. The lowest form at the site was taken, which needn't be the lowest in the cell. Where hops were searched, it then settled, step by step, into any lower minimum that it reaches with its electrons kept, either over less than 0.2 eV or, if that minimum is no hop away, by a way no higher than its lowest hop. Values are for the settled form unless they say otherwise. A vacancy lies at that O site of the perfect film which is left over when all O are matched to those by the least movement, so it can move while trapped electrons stay on some of the same metals. An ionised one often settles at another site, and its main level then includes that move. Annealing, which wasn't done, would let an ionised one find lower sites and the glass close up further about it, and so raise its levels. A formation energy has the Fermi level at the conduction edge, counts O from ½O₂ and H from ½H₂ at rest, and has Kumagai and Oba's correction for a charge's images. A level (q/q′) is the Fermi level at which those charges tie. Levels are counted from the same method's conduction edge in the perfect cell, with its atoms at rest, so a negative one is in the gap and a positive one in the band. That edge is at Γ, from a 2×2×2 mesh. Electrons that spread over more than a quarter of the atoms are the band's, and give no value. Atoms' shares and charges, lengths and harmonic wavenumbers are r²SCAN's. A free energy adds the ideal gas and three modes for each atom that comes or goes, and no other change in the film's vibrations or edges. To see whether the glass itself had relaxed, each full shell's form was undone, with any missing O put back in the best of up to 25 holes. A form one hop away wasn't, and may include such a gain. It's the end of one of the lowest few hops, and others may end lower. In, Ga and Zn count as bonded to O within 2.65, 2.35 and 2.5 Å, and to H within 2.45, 2.2 and 2.25. A bond to O is broken or made if it passes that by 0.15 Å on both sides. Coordinates are in Å from the O, the vacant site, the H or the middle of two H.", "film's_making": "The film is modelled by 8 cubic, periodic and stoichiometric cells of 168 atoms, with no surface and no hydrogen of their own. A learned potential cooled each from a melt, at 10 K/ps from 1,900 to 700 K, in a swollen box that it then released, which left it less dense, with wider voids. r²SCAN relaxed the cells to zero pressure, though a cube keeps a shear stress of about 1 GPa, and aged them: it put a vacancy (neutral, and +2) or a proton at each O, or a hydride beside each metal atom, relaxed, undid that and relaxed again, and kept any form that was over 0.04 eV lower with no O–O or metal–metal bond. A wider search can still find lower ones. A sputtered or ALD film isn't made so, and its structure may differ.", "known_errors": "At 34 sites r²SCAN's search was repeated with twice the effort and another seed. Of their 60 forms, 49 kept their energy within 0.05 eV. Seven came out lower, by up to 0.4 eV (about 30% of r²SCAN's gap), and four higher, by up to 0.75. Forms in five compositions were relaxed again in cells eight times as large, in r²SCAN at the lower cutoff and with no new search. Some bare vacancies then gave their electrons to the band, and fell by 0.4 to 1.5 eV (30% of r²SCAN's gap or more), so the small cell can hold forms that a film wouldn't. They were all three neutral ones whose filled level lay within 0.3 eV of the conduction edge, three of 13 from there to 0.7, and seven of nine at +1 within 0.6, but none of 13 deeper forms. With electrons kept at the defect, 39 levels moved by 0.05 eV (root mean square; 4% of that gap), and 81 formation energies by 0.06, but 20 others, in which more than five atoms move over 0.5 Å, by 0.18 (15%). At the same structures, 16 r²SCAN levels differed in VASP by 0.04 eV, and 40 formation energies by 0.07 (root mean squares; 3 and 5% of the gap). From each method's conduction edge, 29 levels lay on average 0.57 eV higher in r²SCAN than in the RPA with G₀W₀'s edge, and 0.40 higher in HSE06 (19 and 14% of G₀W₀'s gap). DD-PBE0's and HISS's differed from the RPA's by 2 and 5% of it (root mean squares), though their gaps are 17% wider. Where the ionised vacancy barely stays at its site, how far it settles depends on the search. ", "lab_check": "We found no measured thermodynamic level or formation energy of this defect in an amorphous film, so those and their trends with composition are unchecked. In crystalline ZnO, each method makes the vacancy deep, with no stable +1 charge, as is observed. Its filled level's depth there was 32% (1.0 eV) less than its absorption peak's energy in HSE06, which misses our bar of 0.8 eV, and 9 to 11% less in DD-PBE0 and HISS. With no bar set, 53 neutral vacancies' filled levels in amorphous InGaZnO₄ were compared with the mean optical depths of states in two sorts of transistor, which were put down to vacancies only by comparison with DFT. On average HSE06's were 17 and 31% too shallow, DD-PBE0's 36 and 13% too deep, and HISS's within 15%. HSE06's gap of amorphous InGaZnO₄ is 21% under measured ones, and DD-PBE0's and HISS's are 8 to 9% over.", "cell": {"atoms": "In24 Ga24 Zn24 O96", "side_Å": 13.14, "film's_density_g/cm³": 5.53}, "site": "cell 7, site 136 (InGaZn), an O that was chosen at random, apart from its cell's others", "that_O_in_the_perfect_film": {"its_metals_(and_how_many_O_each_has)": "Ga at 1.86 Å (4 O), Zn at 1.96 Å (4 O), In at 2.11 Å (5 O)", "Bader_charge_e": -1.29, "electron's_potential_energy_over_the_mean_at_O_eV": -0.02, "atoms_within_3.5_Å_xyz": "O 0.00 0.00 0.00; Ga 1.07 0.96 -1.18; Zn 0.25 0.92 1.72; In -1.91 -0.75 -0.52; O 0.18 2.61 -0.89; O -1.02 -2.66 -0.20; O 0.73 0.17 -2.79; O -1.15 0.14 2.80; O 2.83 0.87 -0.75; O -2.86 1.25 -0.18; O 2.15 0.34 2.32; Zn -1.29 -1.91 2.42; In 0.89 -3.14 -0.74; Zn -1.78 2.82 -0.79; O -2.85 -1.42 1.35"}, "cell's_gap_eV": {"r²SCAN": 1.52, "HSE06": 2.67, "DD-PBE0": 3.78, "HISS": 3.57, "HSE06, relaxed": 2.71}, "calculated_static_permittivity_in_the_correction": 11.0, "charges": [{"charge": "+2", "starting_structures": "27, of which 1 went to another place or bonding", "film's_change": {"furthest_move": "O by 1.25 Å", "move_over_0.5_Å": "3 O, 1 Ga and 1 Zn", "bonds_broken": "1 In–O, 2 Ga–O and 2 Zn–O", "bonds_made": "2 In–O, 1 Ga–O and 2 Zn–O"}, "atoms_within_3.5_Å_xyz": "O -0.45 -1.56 -0.01; Zn 0.26 1.23 2.01; In -2.16 -0.77 -0.93; O 0.19 2.46 -0.58; Ga 1.45 1.59 -1.69; O 0.73 0.28 -2.76; O -1.12 0.22 2.69; Zn -1.17 -1.78 2.10; O -2.84 1.21 -0.32; O 2.11 0.43 2.23; In 0.89 -2.97 -0.60; O 2.95 1.04 -0.90; O -2.86 -1.40 1.11; Zn -1.79 2.83 -0.79", "formation_energy_eV": {"r²SCAN": 3.39, "HSE06": 3.77, "DD-PBE0": 4.8, "HISS": 4.97, "HSE06, relaxed": 3.85}, "of_which_the_images'_correction_in_r²SCAN_eV": 0.43, "a_lower_form_one_hop_away": {"hop": "the vacancy moves", "barrier_in_r²SCAN_eV": 0.2, "formation_energy_eV": {"r²SCAN": 3.0, "HSE06": 3.45, "DD-PBE0": 4.52, "HISS": 4.74, "HSE06, relaxed": 3.52}}}, {"charge": "+1", "starting_structures": "5, of which 1 gave electrons to the conduction band", "trapped_electrons": {"of_the_highest_filled_level": "In with 4 O has 33% (and gains 0.48 e)"}, "film's_change": {"furthest_move": "Zn by 1.08 Å", "move_over_0.5_Å": "2 Zn, 1 Ga, 3 O and 1 In", "bonds_broken": "1 Ga–O and 2 Zn–O", "bonds_made": "2 In–O, 1 Ga–O and 4 Zn–O"}, "trapped_electrons'_Kohn–Sham_level_eV": {"r²SCAN": -0.41, "HSE06": -0.85, "DD-PBE0": -1.77, "HISS": -1.27, "HSE06, relaxed": -0.99}, "formation_energy_eV": {"r²SCAN": 3.52, "HSE06": 3.7, "DD-PBE0": 4.27, "HISS": 4.56, "HSE06, relaxed": 3.75}, "of_which_the_images'_correction_in_r²SCAN_eV": 0.11}, {"charge": "0", "starting_structures": "31, of which 9 gave electrons to the conduction band", "trapped_electrons": {"of_the_highest_filled_level": "In with 4 O has 30% (and gains 0.80 e)"}, "film's_change": {"furthest_move": "Zn by 1.08 Å", "move_over_0.5_Å": "1 Zn, 1 Ga, 5 O and 1 In", "bonds_broken": "1 Ga–O and 1 Zn–O", "bonds_made": "1 In–O, 1 Ga–O and 3 Zn–O"}, "atoms_within_3.5_Å_xyz": "Zn 0.31 1.15 1.80; In -1.91 -0.74 -0.75; O 0.21 2.26 -0.32; Ga 1.34 1.49 -1.66; O 0.66 0.16 -2.75; O -1.07 0.17 2.63; O -0.85 -2.78 0.24; O 2.16 0.36 2.26; O 2.90 1.02 -0.92; O -2.95 1.28 -0.16; Zn -1.27 -2.06 2.15; Zn -1.75 2.73 -0.73; In 0.95 -3.20 -0.63; O -2.89 -1.40 1.17", "trapped_electrons'_Kohn–Sham_level_eV": {"r²SCAN": -0.05, "HSE06": -0.35, "DD-PBE0": -1.16, "HISS": -0.55, "HSE06, relaxed": -0.59}, "formation_energy_eV": {"r²SCAN": 3.62, "HSE06": 3.62, "DD-PBE0": 3.81, "HISS": 4.34, "HSE06, relaxed": 3.62}, "a_lower_form_one_hop_away": {"hop": "the vacancy moves", "barrier_in_r²SCAN_eV": 0.58, "formation_energy_eV": {"r²SCAN": 3.46, "HSE06": 3.32, "DD-PBE0": 3.41, "HISS": 3.72, "HSE06, relaxed": 3.33}}}], "level_(+2/0)_from_the_conduction_edge_eV": {"r²SCAN": 0.11, "HSE06": -0.07, "DD-PBE0": -0.5, "HISS": -0.32, "HSE06, relaxed": -0.12}, "that_level_with_the_lower_forms_one_hop_away_eV": {"r²SCAN": 0.23, "HSE06": -0.07, "DD-PBE0": -0.55, "HISS": -0.51, "HSE06, relaxed": -0.1}, "stable_charge_at_the_conduction_edge,_before_any_hop": {"r²SCAN": "+2", "HSE06": "0", "DD-PBE0": "0", "HISS": "0", "HSE06, relaxed": "0"}, "those_methods_agree_on_it": false, "levels_with_every_charge_at_the_chosen_site_eV": {"(+2/+1)": {"r²SCAN": 0.12, "HSE06": -0.08, "DD-PBE0": -0.53, "HISS": -0.41, "HSE06, relaxed": -0.1}, "(+1/0)": {"r²SCAN": 0.1, "HSE06": -0.07, "DD-PBE0": -0.46, "HISS": -0.22, "HSE06, relaxed": -0.13}}, "correlation_energy_U_there,_the_second_electron's_level_less_the_first's_eV": {"r²SCAN": -0.02, "HSE06": 0.0, "DD-PBE0": 0.07, "HISS": 0.19, "HSE06, relaxed": -0.03}, "notes": ["At charge +1, in r²SCAN, the highest filled level lies over the conduction edge or within 0.6 eV of it, so in a larger cell the band may take its electrons.", "At charge 0, in r²SCAN, the highest filled level lies over the conduction edge or within 0.3 eV of it, so in a larger cell the band may take its electrons."], "note_on_the_runs": "A run of rough relaxations has up to four, with the time of all and the steps of the longest.", "run_times": ["rough r²SCAN relaxations of a search, in our DFT code, 34 runs (167 to 168 atoms): 57 to 721 s each on 8 vCPUs (AMD EPYC).", "relaxations with a learned potential, and not DFT, 2 runs (167 atoms): 5 to 7 s each on one shared H100.", "r²SCAN relaxation and single point, in our DFT code, 5 runs (167 to 168 atoms): 217 to 413 s each on 8 vCPUs (AMD EPYC).", "single points in HSE06, DD-PBE0, HISS, with the search for lower states, in our DFT code, 4 runs (167 to 168 atoms): 45 to 106 s each on one H200.", "HSE06 relaxation and single point, in our DFT code, 4 runs (167 to 168 atoms): 22 to 61 s each on one H200.", "rough r²SCAN relaxations of a search, in our DFT code, 2 runs (167 atoms): 331 to 433 s each on 4 vCPUs (AMD EPYC).", "the molecule O₂ in each method, in our DFT code (2 atoms): 229 s on 8 vCPUs (AMD EPYC).", "r²SCAN force constants by finite differences, in our DFT code (168 atoms): 253 s on 8 vCPUs (AMD EPYC).", "single points in r²SCAN, HSE06, DD-PBE0, HISS, with the search for lower states, in our DFT code (168 atoms): 142 s on one H200.", "single points in HSE06, with the search for lower states, in our DFT code (168 atoms): 36 s on one H200."]}